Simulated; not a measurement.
{"formula": "SmCo3B2", "space_group": "P6/mmm", "property": "plasma frequency and Fermi velocity", "method": {"name": "r²SCAN", "program": "Our DFT code and BoltzTraP2 26.3.1", "known_error": "In our tests on 28 metals, its plasma frequencies missed the measured ones by 13% in the median and were mostly too high, most of all in the magnets Fe and FeSn, at 1.7 and 2.6 times the measured."}, "notes": ["BoltzTraP2 interpolated the bands from 282 irreducible k-points. The sums over the Fermi surface are at 300 K, without spin–orbit coupling. The plasma frequency is Drude's, unscreened. All electrons are taken to have one mean free path λ, which isn't calculated. Correlations that make electrons heavier are left out.", "These are the figures of the magnetic order that is given, and can change much with that order.", "The remaining notes are on the crystal's structure and ground state.", "Sm is calculated as trivalent, with its 4f electrons held in the core, so their moment and levels are left out. Its PAW file is pslibrary's, regenerated with an added f projector that was set by agreement with VASP.", "r²SCAN puts the magnetic metals Cr, Fe and Co too low in energy beside many of their compounds, so one that has been made can seem unstable, most of all where that element is among its competing phases.", "r²SCAN can give a metal moments that are too large, or that the real one lacks, and can choose the wrong order."], "values": {"plasma_frequency_eV": 3.08, "rms_fermi_velocity_1e5_m_per_s": 3.34, "resistivity_times_mean_free_path_1e-16_ohm_m2": 19.1, "lowest_plasma_frequency_eV": 2.2, "highest_plasma_frequency_eV": 4.33, "resistivity_times_mean_free_path_along_best_axis_1e-16_ohm_m2": 9.95, "resistivity_times_mean_free_path_along_worst_axis_1e-16_ohm_m2": 35.6}, "structure": {"cell": {"a": 5.088, "c": 2.943}, "sites": [["Sm", "1a", 0, 0, 0], ["Co", "3g", 0.5, 0, 0.5], ["B", "2c", "1/3", "2/3", 0]], "relaxed_in": "r²SCAN", "starting_structure": "a measured one from the Crystallography Open Database"}, "ground_state": {"method": "r²SCAN", "program": "our DFT code", "energy_above_hull_meV_per_atom": 55, "magnetic_order_without_4f_moments": "antiferromagnetic"}, "notes_on_the_results": {"notes": ["The plasma frequency is 2.20 eV in the ab plane and 4.33 along c, with a root mean square of 3.08. On their own k-mesh, these sums have 0.36 states per eV and atom at the Fermi level.", "The resistivity times λ is 35.6 × 10⁻¹⁶ Ω m² in the ab plane and 9.95 along c, with a harmonic mean of 19.1."]}, "run_times": {"this_property": ["Our DFT code, r²SCAN single point with band energies, 3 runs (12 atoms, 850 k-points, spin-polarised): from 30 s (bands at 112 k-points) to 47 s (bands at 320 k-points) on 16 vCPUs (AMD EPYC), summing to 1.9 min.", "BoltzTraP2, band interpolation and Boltzmann transport, 2 runs (12 atoms, 10 bands): 5 s (112 irreducible k-points) and 6 s (282 irreducible k-points) on 4 vCPUs (AMD EPYC).", "Together these used 31 vCPU-minutes."]}}